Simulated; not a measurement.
{"material": "amorphous Hf₀.₈Ca₀.₂O₁.₈ on 4H-SiC", "family": "amorphous insulators on GaN and silicon carbide", "design": {"channel": "4H-SiC", "host": "Hf", "guest": "Ca", "share": 0.2, "nitrogen": 0}, "what": "one cell of amorphous Hf₀.₈Ca₀.₂O₁.₈", "formula": "Ca7Hf28O63", "method": "Quenched from the melt with the learned potential PET-MAD, which also gave the vibrations, and relaxed with its cell in r²SCAN (our DFT code). The gap with vibrations is from one snapshot, so its difference from the gap at rest is noisy. A gap is at Γ. It passes over one filled level for every 20 anions, and up to as many empty ones that are spread over fewer than ten atoms. The optical permittivity is from r²SCAN in VASP.", "check_against_measurements": {"summary": "Barriers for holes were compared with 18 photoemission values from three groups, mostly of simple oxides on GaN. A change of insulator within one group's values was 0.63 eV off, against 1.03 eV for predicting no change, but among the metal oxides alone it was hardly better than predicting no change. Barriers for electrons failed the same check (1.6 eV off, no better than no change), and oxynitrides, the interface's own dipole and the other properties are unchecked.", "properties": {"barrier for holes": {"bar": "missed, with an error in a change of 0.63 eV, where 0.5 was allowed and predicting no change gives 1.03", "least_change_taken_as_resolved": "0.65 eV"}}, "failed": {"barrier for electrons": "an error in a change of 1.63 eV, against a bar of 0.50 and 1.60 for predicting no change"}}, "known_limit": "Against 12 measured cases on GaN and SiC, ten of this method's conduction edges were within about 0.8 eV, as often high as low. MgO's was about 3 eV too low, and that of an oxide of Al and Ti 1.5 eV too high. So a change in the barrier for electrons between insulators was no better than predicting none.", "caveats": ["By our own rule, a cell is partly crystallised if its cations' strongest Bragg peak is over half a perfect crystal's. Glassy ones have 0.15 to 0.4 of it, and some lie between.", "The hybrid's gaps of these glasses can miss those of real films by about 2 eV either way. Silica's is 9.9 eV against a measured 8.9 (Afanas'ev and Stesmans, 2000), and MgO's barriers on GaN are 2.3 eV for holes and 0.1 for electrons, against a measured 1.2 and 2.8 (Supardan and colleagues, 2019)."], "quench_ps": 14.4, "partly_crystallised": false, "density_g_cm3": 7.821, "optical_permittivity_zz": 3.868, "gap_ev": {"r2scan": 4.69, "hse06": 5.729, "dielectric_dependent_pbe0": 6.553, "dielectric_dependent_pbe0_with_vibrations": 6.261}, "cations": {"Ca": {"anions_around": 6.0, "median_bond_angstrom": 2.381}, "Hf": {"anions_around": 6.036, "median_bond_angstrom": 2.097}}, "largest_force_left_ev_angstrom": 0.018, "structure_from_learned_potential": {"lattice_angstrom": [[10.997, 0.0, 0.0], [0.0, 10.997, 0.0], [0.0, 0.0, 10.997]], "sites_fractional": [["O", 0.8481, 0.068, 0.5987], ["Hf", 0.0348, 0.4207, 0.9308], ["Hf", 0.6294, 0.1932, 0.2404], ["Hf", 0.7226, 0.5502, 0.8553], ["O", 0.7957, 0.7143, 0.9117], ["O", 0.2006, 0.2188, 0.5932], ["O", 0.918, 0.7086, 0.537], ["Hf", 0.858, 0.0013, 0.0873], ["Ca", 0.6475, 0.5144, 0.5577], ["Hf", 0.7073, 0.55, 0.2744], ["O", 0.7423, 0.9072, 0.4741], ["O", 0.2336, 0.9295, 0.3134], ["Hf", 0.0535, 0.0794, 0.5646], ["Hf", 0.5683, 0.2863, 0.8049], ["O", 0.9141, 0.0768, 0.9361], ["O", 0.7672, 0.1588, 0.1266], ["O", 0.5561, 0.0345, 0.2188], ["O", 0.6905, 0.1911, 0.9013], ["Hf", 0.3441, 0.8394, 0.9422], ["O", 0.4189, 0.197, 0.7351], ["Hf", 0.9434, 0.5413, 0.5876], ["Ca", 0.8822, 0.31, 0.3335], ["O", 0.7469, 0.1679, 0.3789], ["O", 0.2357, 0.7967, 0.0869], ["O", 0.6208, 0.6643, 0.1734], ["Hf", 0.8454, 0.8737, 0.6395], ["O", 0.3332, 0.404, 0.4953], ["O", 0.1109, 0.4858, 0.5199], ["O", 0.9867, 0.9156, 0.4853], ["Hf", 0.8673, 0.7932, 0.3674], ["O", 0.0647, 0.5815, 0.0369], ["O", 0.9796, 0.8517, 0.0603], ["Hf", 0.9123, 0.6769, 0.0513], ["O", 0.8013, 0.5235, 0.6981], ["O", 0.7556, 0.9679, 0.7762], ["O", 0.7023, 0.9153, 0.0203], ["Hf", 0.6485, 0.8419, 0.8578], ["O", 0.5234, 0.9783, 0.5405], ["O", 0.2187, 0.9193, 0.8351], ["O", 0.3319, 0.4775, 0.2392], ["O", 0.8397, 0.4712, 0.4546], ["Hf", 0.2833, 0.321, 0.7209], ["O", 0.0161, 0.1272, 0.7294], ["O", 0.5198, 0.2035, 0.4048], ["O", 0.3977, 0.5642, 0.0217], ["Ca", 0.1149, 0.0882, 0.8935], ["O", 0.686, 0.7764, 0.6684], ["O", 0.791, 0.8884, 0.234], ["Ca", 0.3678, 0.0022, 0.6854], ["O", 0.4807, 0.9079, 0.8308], ["O", 0.9763, 0.3017, 0.0692], ["Hf", 0.1549, 0.8318, 0.4448], ["O", 0.4658, 0.661, 0.5523], ["O", 0.0423, 0.5704, 0.7777], ["O", 0.0013, 0.0699, 0.196], ["O", 0.8527, 0.5019, 0.987], ["O", 0.8875, 0.3197, 0.8498], ["O", 0.7068, 0.684, 0.4117], ["Hf", 0.3001, 0.5871, 0.5365], ["O", 0.4012, 0.3672, 0.8865], ["O", 0.8728, 0.6385, 0.2285], ["O", 0.5689, 0.4678, 0.3704], ["O", 0.9891, 0.841, 0.7447], ["O", 0.4866, 0.296, 0.1717], ["Hf", 0.1295, 0.9198, 0.1653], ["Hf", 0.7886, 0.312, 0.0167], ["Hf", 0.609, 0.8594, 0.1798], ["Hf", 0.1268, 0.734, 0.7724], ["O", 0.0722, 0.3735, 0.2852], ["Ca", 0.3948, 0.682, 0.2054], ["Hf", 0.4289, 0.3557, 0.3465], ["O", 0.2024, 0.0746, 0.0846], ["Hf", 0.675, 0.0952, 0.5232], ["O", 0.307, 0.5033, 0.7074], ["Hf", 0.3682, 0.397, 0.0727], ["O", 0.0432, 0.7882, 0.2969], ["Ca", 0.1192, 0.5696, 0.243], ["O", 0.4748, 0.8276, 0.0676], ["O", 0.674, 0.2162, 0.6638], ["Hf", 0.5825, 0.8004, 0.5001], ["O", 0.6404, 0.4088, 0.946], ["O", 0.1977, 0.3484, 0.0576], ["O", 0.1904, 0.7251, 0.6056], ["O", 0.3032, 0.695, 0.8425], ["O", 0.0193, 0.2062, 0.4448], ["O", 0.5734, 0.6644, 0.8604], ["Hf", 0.1599, 0.3229, 0.4416], ["O", 0.7369, 0.38, 0.1958], ["O", 0.2495, 0.6744, 0.3822], ["O", 0.5031, 0.8261, 0.3354], ["Hf", 0.1195, 0.223, 0.1707], ["Hf", 0.8369, 0.1435, 0.7808], ["Ca", 0.401, 0.0308, 0.3614], ["O", 0.2641, 0.2335, 0.3116], ["O", 0.211, 0.9767, 0.5477], ["O", 0.5654, 0.4584, 0.7348], ["O", 0.1483, 0.3126, 0.8326], ["Hf", 0.4288, 0.5546, 0.8416]]}, "structure_after_r2scan": {"lattice_angstrom": [[11.057, 0.036, -0.118], [0.036, 10.618, 0.033], [-0.118, 0.033, 11.369]], "sites_fractional": [["O", 0.8478, 0.0726, 0.6042], ["Hf", 0.0383, 0.4244, 0.9396], ["Hf", 0.6248, 0.2108, 0.2419], ["Hf", 0.7422, 0.536, 0.8389], ["O", 0.8106, 0.7088, 0.8942], ["O", 0.1984, 0.2252, 0.5988], ["O", 0.9128, 0.7084, 0.5277], ["Hf", 0.8605, 0.0041, 0.094], ["Ca", 0.6376, 0.4898, 0.5472], ["Hf", 0.7042, 0.5513, 0.2733], ["O", 0.743, 0.9141, 0.4765], ["O", 0.2334, 0.9327, 0.3218], ["Hf", 0.0517, 0.0821, 0.5769], ["Hf", 0.5661, 0.2746, 0.808], ["O", 0.9073, 0.0869, 0.9455], ["O", 0.7639, 0.1604, 0.1351], ["O", 0.5542, 0.0477, 0.2168], ["O", 0.6913, 0.1804, 0.9013], ["Hf", 0.3519, 0.797, 0.9578], ["O", 0.4124, 0.1768, 0.7543], ["Hf", 0.9264, 0.5291, 0.5506], ["Ca", 0.8914, 0.2845, 0.3048], ["O", 0.7385, 0.1825, 0.3835], ["O", 0.2351, 0.7791, 0.1053], ["O", 0.6064, 0.6712, 0.1808], ["Hf", 0.847, 0.8708, 0.6365], ["O", 0.3226, 0.4207, 0.4665], ["O", 0.0997, 0.4838, 0.5198], ["O", 0.9844, 0.9237, 0.4835], ["Hf", 0.8645, 0.8022, 0.3645], ["O", 0.057, 0.5809, 0.0556], ["O", 0.9828, 0.8554, 0.0677], ["Hf", 0.9071, 0.6776, 0.0508], ["O", 0.8082, 0.5097, 0.6759], ["O", 0.7667, 0.962, 0.7788], ["O", 0.7111, 0.8962, 0.0251], ["Hf", 0.6603, 0.835, 0.8572], ["O", 0.5262, 0.9822, 0.5465], ["O", 0.2105, 0.8842, 0.8703], ["O", 0.3327, 0.501, 0.2193], ["O", 0.8269, 0.4647, 0.4223], ["Hf", 0.2745, 0.303, 0.7415], ["O", 0.0157, 0.1238, 0.7393], ["O", 0.5119, 0.2157, 0.3943], ["O", 0.3913, 0.5983, 0.99], ["Ca", 0.1057, 0.0643, 0.9028], ["O", 0.6886, 0.7751, 0.6638], ["O", 0.7873, 0.9094, 0.2418], ["Ca", 0.3812, 0.9749, 0.6959], ["O", 0.4855, 0.8886, 0.8534], ["O", 0.9767, 0.3021, 0.0746], ["Hf", 0.1505, 0.836, 0.4503], ["O", 0.4685, 0.6594, 0.5548], ["O", 0.0647, 0.5719, 0.8192], ["O", 0.0033, 0.0782, 0.202], ["O", 0.8521, 0.5004, 0.9886], ["O", 0.8813, 0.3286, 0.8509], ["O", 0.7065, 0.6871, 0.409], ["Hf", 0.2993, 0.5908, 0.5428], ["O", 0.4057, 0.3728, 0.8863], ["O", 0.8592, 0.6527, 0.2217], ["O", 0.5631, 0.4702, 0.3601], ["O", 0.9985, 0.8476, 0.73], ["O", 0.4788, 0.3107, 0.1605], ["Hf", 0.1346, 0.9152, 0.1726], ["Hf", 0.7901, 0.3068, 0.0152], ["Hf", 0.608, 0.8687, 0.1789], ["Hf", 0.1348, 0.7356, 0.7712], ["O", 0.0754, 0.3747, 0.2863], ["Ca", 0.3915, 0.7064, 0.2358], ["Hf", 0.4155, 0.3653, 0.3293], ["O", 0.1994, 0.0713, 0.0874], ["Hf", 0.6784, 0.0988, 0.5232], ["O", 0.3133, 0.478, 0.6937], ["Hf", 0.3701, 0.4242, 0.0613], ["O", 0.0408, 0.7899, 0.3025], ["Ca", 0.1279, 0.579, 0.2414], ["O", 0.458, 0.8511, 0.0883], ["O", 0.6701, 0.2128, 0.6686], ["Hf", 0.5874, 0.7998, 0.5005], ["O", 0.6455, 0.4062, 0.9343], ["O", 0.2039, 0.3617, 0.0588], ["O", 0.1777, 0.7197, 0.6017], ["O", 0.3263, 0.6995, 0.7924], ["O", 0.0117, 0.212, 0.4576], ["O", 0.5925, 0.6518, 0.8505], ["Hf", 0.157, 0.3224, 0.4424], ["O", 0.7317, 0.3835, 0.1858], ["O", 0.2518, 0.6789, 0.3907], ["O", 0.5109, 0.8401, 0.3416], ["Hf", 0.129, 0.2279, 0.1667], ["Hf", 0.8368, 0.1446, 0.7829], ["Ca", 0.4053, 0.0354, 0.3601], ["O", 0.2626, 0.2325, 0.3103], ["O", 0.2085, 0.9739, 0.5636], ["O", 0.5699, 0.446, 0.7249], ["O", 0.1453, 0.2972, 0.8515], ["Hf", 0.4404, 0.5535, 0.8165]]}, "run_times": ["r²SCAN and HSE06 on the channel's crystal in our DFT code (8 atoms): 8 s on 16 vCPUs (Intel Xeon).", "melt, quench and vibrations of the glass with PET-MAD, 6 runs (98 atoms): 2,226 to 2,984 s each on 4 vCPUs (AMD EPYC).", "r²SCAN relaxation of the glass in our DFT code, 6 runs (98 atoms): 132 to 1,008 s each on 16 vCPUs (AMD EPYC, Intel Xeon).", "levels of the glass in our DFT code, once with HSE06 and twice with dielectric-dependent PBE0, 6 runs (98 atoms): 414 to 530 s each on 16 vCPUs (AMD EPYC).", "melt and quench of the insulator on the channel with PET-MAD, 10 runs (278 atoms): 1,299 to 1,849 s each on 16 vCPUs (AMD EPYC).", "r²SCAN relaxation of the stack in our DFT code, 10 runs (374 atoms): 225 to 592 s each on 16 vCPUs (AMD EPYC, Intel Xeon)."]}